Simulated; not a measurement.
{"formula": "Li2MoO3(TeO3)", "space_group": "P2_1/c", "property": "a calculation that gave no result", "of": "the paramagnet's gap, local moments and mass enhancement, from its d electrons' repulsion", "method": {"name": "DFT+DMFT, starting from the crystal as relaxed in r²SCAN", "program": "Quantum ESPRESSO 7.5", "settings": {"double_counting": "following", "kelvin": 600, "anion_u": true}, "in_general": "Dynamical mean-field theory solves open d shells' density–density repulsion by quantum Monte Carlo, without magnetic order, spin–orbit coupling or correlations between atoms. It starts from DFT, with a fixed U lowering anions' p levels. U is from linear response (±0.5 eV), and J 70% of the atom's. Gaps are mostly within 1 eV of measurement (Fe₂O₃'s is nearly doubled), γ within about threefold. Some Mott insulators stay metallic. Its bands are r²SCAN's, or PBEsol's if that loop fails, lets a d count run away or loses a high spin. In our tests its gaps on r²SCAN's and PBEsol's bands differed by up to about 0.8 eV, either way. On r²SCAN's its γ was lower in 9 of 10 metals, typically by 15%, and so further below measurement in 8. On r²SCAN's bands over a third of the high-spin oxides of Mn, Fe and Co didn't settle, and so got no values. On PBEsol's, the fluoride MnF₂'s gap is 2 to 4 eV too narrow. Quantum ESPRESSO gives the bands and U. TRIQS gives the orbitals and lattice sums, and w2dynamics the Monte Carlo, which TRIQS repeats. Our own scripts run the loop, fit the self-energy, and derive gaps, masses and γ."}, "notes": ["Its times may leave out other runs that it had begun."], "structure": {"cell": {"a": 5.378, "b": 13.071, "c": 8.437, "beta": 124.49}, "sites": [["Li", "4e", 0.0335, 0.0685, 0.2348], ["Li", "4e", 0.2606, 0.1458, 0.0169], ["Mo", "4e", 0.4736, 0.0892, 0.7545], ["Te", "4e", 0.1845, 0.7081, 0.9351], ["O", "4e", 0.1661, 0.055, 0.7675], ["O", "4e", 0.1943, 0.691, 0.71], ["O", "4e", 0.2179, 0.2495, 0.6908], ["O", "4e", 0.3025, 0.0209, 0.1627], ["O", "4e", 0.3107, 0.091, 0.5078], ["O", "4e", 0.3329, 0.6553, 0.4652]], "relaxed_in": "r²SCAN", "starting_structure": "a measured one from the Crystallography Open Database"}, "notes_on_the_results": {"notes": ["In PBEsol without spin, the d shell of Mo has under 0.25 states in the nearest 1.5 eV of the filled bands or of the empty ones. That is this method's cut-off, so it finds no open shell to correlate."]}, "run_times": {"this_calculation": ["Quantum ESPRESSO, PBEsol ground state with its orbital projections (40 atoms): 61 s on 16 vCPUs (Intel Xeon)."]}}